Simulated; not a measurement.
{"formula": "CrMnNi2", "space_group": "I-4m2", "property": "magnetocrystalline anisotropy and orbital moments", "method": {"name": "r²SCAN with spin–orbit coupling, in the projected form, by second variation, summed by tetrahedra", "program": "dft", "known_error": "On 20 ferromagnetic metals in our tests, given their measured structures and orders, it had the measured easy direction for 16 and the anisotropy constant within a factor of two for 10, but another order can reverse its sign. r²SCAN has no unique form for spins that can tilt. On 60 random magnets with small cells, in the DFT code but with smearing, older PAW data and coarser k-meshes, the spin–orbit part in its multicollinear form, which we trust less, differed from the projected form's by a median of 21%, and had the other sign for 6. In the projected form, second variation came within 10% of self-consistent runs for 56 of the 58 of those that had both."}, "notes": ["In the calculated order, spins are opposed in all of the Cr–Mn pairs at 2.56 Å and in none of the Cr–Cr pairs at 3.62 Å. The real crystal's pattern can be another.", "The anisotropy field is 2K/M, the magnetic hardness is √(K/μ₀M²), and the bound on the energy product is for a coercivity as large as that field.", "The anisotropy is for 0 K, and includes the dipolar energy. We haven't tested the orbital moments against measurements.", "An element's sites are numbered as they come in the structure.", "The remaining notes are on the crystal's structure and ground state.", "r²SCAN puts the magnetic metals Cr, Fe and Co too low in energy beside many of their compounds, so one that has been made can seem unstable, most of all where that element is among its competing phases.", "r²SCAN can give a metal moments that are too large, or that the real one lacks, and can choose the wrong order."], "values": {"anisotropy_constant_MJ_per_m3": 0.14, "anisotropy_energy_meV_per_magnetic_atom": 0.021, "easy_axis": "c", "direction_is_clear_of_the_k_point_error": true, "anisotropy_field_T": 1.4, "magnetic_hardness_parameter": 1.65, "bound_on_the_energy_product_kJ_per_m3": 13, "spin_magnetisation_T": 0.25, "orbital_moments_μB": {"spins along c": {"Cr": 0.002, "Mn": 0.012, "Ni1": 0.032, "Ni2": 0.048}, "spins along a": {"Cr": 0.002, "Mn": 0.015, "Ni1": 0.031, "Ni2": 0.046}}}, "structure": {"cell": {"a": 3.621, "c": 7.265}, "sites": [["Cr", "2a", 0, 0, 0], ["Mn", "2c", 0, 0.5, 0.25], ["Ni", "2b", 0, 0, 0.5], ["Ni", "2d", 0, 0.5, 0.75]], "relaxed_in": "r²SCAN", "starting_structure": "a calculated one from the Alexandria database"}, "ground_state": {"method": "r²SCAN", "program": "dft", "energy_above_hull_meV_per_atom": 105, "magnetic_order": "ferrimagnetic"}, "notes_on_the_results": {"notes": ["Spin–orbit coupling is added to the collinear state by second variation. In r²SCAN the spin moments within atomic spheres are Cr −2.95, Mn 3.41, Ni1 0.37, Ni2 0.50 μB. The magnetic atoms are taken to be those of Cr and Mn.", "The easy axis is c. Spins at right angles to it, along a, cost 0.0206 meV per magnetic atom more, so K = 0.139 MJ/m³, to within about 0.021 from the k-points and how they are summed.", "In meV per magnetic atom, the energy along a less that along c is made of +0.080 from spin–orbit coupling in second variation with smearing, +0.005 from removing the smearing and −0.065 from the dipolar fields between the atoms (without a sample's shape). Half the change in each element's spin–orbit energy is Cr −0.001, Mn −0.008, Ni +0.084. That splits what two elements cause together equally between them, and would add up to the first part if second order were exact.", "Orbital moments are means over a site's atoms, projected on orthogonalised (Löwdin) atomic orbitals, in second variation, and positive where parallel to the atom's spin.", "The dipolar part is summed over the spin density of the run without spin–orbit coupling. It leaves out each atom's field on itself, taking an atom to be all the points that lie nearest to it. With touching spheres as the atoms, it would be −0.066 meV per magnetic atom, in place of −0.065.", "In its projected form, r²SCAN sees the spin density only along the direction that is being tested, so a tilt of the spins away from that direction has no exchange field.", "The finest k-mesh has 23,328 points. The directions' energies are summed on it by tetrahedra, which have no smearing but converge more slowly with the k-mesh. The density, the spin and orbital moments and the elements' shares have a Gaussian smearing of 0.1 eV. The PAW data and the cutoff, of 528 eV, are the defaults of the DFT code."]}, "run_times": {"this_property": ["r²SCAN single point (4 atoms, 864 k-points, spin-polarised): 29 s on 4 vCPUs (Intel Xeon).", "NumPy and SciPy, dipolar sum over the spin density: 3 s on 4 vCPUs (Intel Xeon).", "r²SCAN single point with force-theorem magnetic anisotropy, continued from the converged state, 2 runs (4 atoms, 864 k-points, spin-polarised): 3.7 min (6,912-point k-mesh for the non-self-consistent bands) and 8.3 min (23,328-point k-mesh for the non-self-consistent bands) on 4 vCPUs (Intel Xeon).", "Together these used 50 vCPU-minutes."]}}